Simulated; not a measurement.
{"formula": "La2PtTe", "space_group": "R3m", "property": "optical response and colour of a metal", "method": {"name": "r²SCAN+rVV10", "program": "dft", "known_error": "In our tests on 21 metals, its reflectance near 633 nm missed the measured one by 4 percentage points in the median, but by 19 to 28 in copper, TiN and AuAl₂, and in an earlier test by 38 in VN."}, "notes": ["The spectrum is that of independent particles, without local fields or spin–orbit coupling. The free electrons' damping isn't calculated, but taken as 0.1 eV. The transitions between bands are smeared by 0.1 eV, and their lifetimes, which would smooth peaks and dips, are left out.", "A reflectance is a flat surface's at normal incidence, and the colour is that of its mirror reflection in daylight. They and ε are means over polarisations. The film is free-standing and has that mean ε, and the sunlight is AM1.5G. The sphere is far smaller than the wavelength, and a value for a range is a mean over photon energy. The dip is the lowest clear local minimum from 390 to 750 nm, and its place is only rough.", "r²SCAN+rVV10 misplaces the f levels of La, so the transitions from or to them are unreliable.", "The lowest plasmon is taken as the first energy at which ε₁ rises through zero with an ε₂ under 2, or under 5 if that zero is sharp. The strongest peak of energy loss can lie far higher. Over 8 eV ε₁ often grazes zero, so the plasmon can be many eV wide, and another zero could have counted. Its energy hasn't been tested against measurement."], "caution": "The crystal's structure or ground state is in some doubt; see the notes after the results.", "structure": {"cell": {"a": 4.296, "c": 23.384}, "sites": [["La", "3a", 0, 0, 0], ["La", "3a", 0, 0, 0.193], ["Pt", "3a", 0, 0, 0.5961], ["Te", "3a", 0, 0, 0.7641]], "relaxed_in": "r²SCAN+rVV10", "starting_structure": "a calculated one from the Alexandria database"}, "values": {"unscreened_plasma_energy_of_free_electrons_eV": 1.53, "least_unscreened_plasma_energy_over_polarisations_eV": 0.92, "polarisation_of_plasmon_and_onset": "across c", "lowest_plasmon_eV": 12.85, "interband_onset_eV": null, "reflectance_percent": {"450 nm": 34, "550 nm": 26, "633 nm": 19, "650 nm": 21}, "permittivity_at_633_nm": {"ε1": 3.1, "ε2": 3.9}, "dip_in_reflectance": {"wavelength_nm": 620, "reflectance_percent": 19}, "interband_ε2": {"0.5 eV": 52, "0.75 eV": 35, "1 eV": 15, "1.25 eV": 16, "1.5 eV": 10, "2 eV": 3.4, "3 eV": 8.3, "5 eV": 6.8}, "colour_CIELAB": {"L*": 58, "a*": -6, "b*": -12, "C*": 14}, "sunlight_absorbed_by_an_opaque_piece_percent": 59, "daylight_through_a_10_nm_film_percent": 61, "width_of_hyperbolic_range_eV": 0.0, "absorption_of_a_small_sphere_in_water_um2_per_um3": {"400 to 700 nm": 10, "700 to 1350 nm": 12}, "mean_interband_ε2_from_800_to_2500_nm": 26}, "ground_state": {"method": "r²SCAN+rVV10", "program": "dft", "energy_above_hull_meV_per_atom": 75, "magnetic_order": "none"}, "notes_on_the_results": {"notes": ["The free electrons' plasma energy is 1.53 eV (1.8 across c and 0.9 along c). The plasmon is given for light polarised across c, where the crystal conducts best. That polarisation's ε₁ first rises through zero at 0.19 eV, but with an ε₂ of 75 that is too damped to count as a plasmon. The lowest zero that is sharp, or has little loss, is the plasmon at 12.85 eV.", "Up to 8 eV, the mean ε₂ of the transitions between bands has local peaks of 62 at 0.6 eV, 14 at 3.4 eV and 8.2 at 5.7 eV. For light polarised across c, the ε₂ of the transitions between bands is already over 1 at 0.3 eV, the lowest energy that is looked at, so no onset is given. A clear window, in which it stays under 1 just above the plasmon, is looked for only where the plasmon lies under 5 eV.", "At 633 nm, by axis, ε is 3.1 + 2.7i across c and 3.2 + 6.3i along c. Depending on the polarisation, it reflects 15% across c and 28% along c, a contrast of 13 points.", "Between 0.5 and 5 eV, a small sphere of it in water absorbs with its most prominent peak at 1.70 eV, where its cross-section for each volume is 22 μm² per μm³ and ε is −0.87 + 5.3i for the polarisation that absorbs most. By 5 eV that cross-section has risen further, to 70. The sphere's plasmon needs ε₁ near −3.5 and a small ε₂.", "From 0.98 eV to 1.76 eV, ε₁ is negative for one polarisation and positive for another, and that is the widest of several such stretches. But to count as hyperbolic it has to be larger in size than ε₂ in both, and no such range is 0.05 eV wide. Within that stretch it comes nearest at 1.40 eV, where ε is −6.0 + 11i across c and 9.7 + 12i along c.", "The remaining notes are on the crystal's structure and ground state.", "Another structure of this formula, one from Alexandria in space group R-3m, lies 42 meV per atom below the crystal."]}, "run_times": {"this_property": ["r²SCAN+rVV10 single point with independent-particle optics (4 atoms, 500 k-points, 93 bands, k·p interpolation between the k-points): 67 s on 4 vCPUs (Intel Xeon)."]}}